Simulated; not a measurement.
{"formula": "Li4Zn2SnGe", "space_group": "P-4m2", "property": "band gap", "method": {"name": "HSE06, without phonons or spin–orbit coupling, but for the values that name the coupling", "program": "dft", "known_error": "In our tests HSE06 closed several narrow gaps, of up to 0.3 eV, and an optical one of 0.75 eV. A zero can also be false where the real crystal has a lower symmetry."}, "caution": "The crystal's structure or ground state is in some doubt; see the notes after the results.", "structure": {"cell": {"a": 4.441, "c": 6.307}, "sites": [["Li", "1a", 0, 0, 0], ["Li", "1c", 0.5, 0.5, 0.5], ["Li", "2g", 0, 0.5, 0.2661], ["Zn", "2g", 0, 0.5, 0.7386], ["Sn", "1b", 0.5, 0.5, 0], ["Ge", "1d", 0, 0, 0.5]], "relaxed_in": "r²SCAN", "starting_structure": "a calculated one from the Open Quantum Materials Database"}, "values": {"band_gap_eV": 0.0, "band_gap_with_spin_orbit_eV": 0.0}, "ground_state": {"method": "r²SCAN", "program": "dft", "energy_above_hull_meV_per_atom": 27, "band_gap_eV": 0.0, "band_gap_with_spin_orbit_eV": 0.0, "magnetic_order": "none"}, "notes_on_the_results": {"notes": ["The bands touch, cross or nearly do, so any gap is under 0.05 eV.", "The band edges aren't followed once the gap has closed, so how far the bands overlap or have crossed is unknown.", "When HSE06 is made self-consistent with spin–orbit coupling, any gap is still under 0.05 eV.", "The remaining notes are on the crystal's structure and ground state.", "The ground state's bands, in r²SCAN, touch or overlap only slightly, and that functional can close a real gap."]}, "run_times": {"this_property": ["HSE06 single point with band energies (8 atoms, 108 k-points, bands at 1 k-point): 21 s on 16 vCPUs (Intel Xeon).", "HSE06+SOC single point (8 atoms, 108 k-points): 87 s on 16 vCPUs (Intel Xeon).", "Together these used 29 vCPU-minutes."]}}